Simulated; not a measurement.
{"formula": "Ti5Ge3", "space_group": "P6_3/mcm", "property": "electron–phonon coupling and superconductivity", "method": {"name": "Harmonic phonons and their coupling to the electrons by linear response in r²SCAN, without spin–orbit coupling, and then the isotropic Eliashberg equations, with an assumed μ* of 0.13, the conventional value (arXiv:cond-mat/9604124), which we take at the phonons' root mean square energy", "program": "dft", "known_error": "In our tests on 39 superconductors it gave 0.3 to 5.5 times the measured transition temperature, and typically 1.3 times, on 20 its λ was typically 1.5 times the value inferred from experiment, and a few metals that hardly superconduct, or don't, got transitions of up to 12 K."}, "notes": ["The mesh of phonons stands for a supercell 15 Å wide. The electrons' smearing of 0.4 eV, with which the phonons were calculated, can hide a weak charge-density wave. For the sums over the Fermi surface, the phonons and their coupling were interpolated onto a much denser mesh.", "A transition temperature of zero means that none was found down to 0.1 K."], "caution": "Some of these results are doubtful; see the notes after them.", "values": {"electron_phonon_coupling_lambda": 0.26, "lambda_by_the_element_that_moves": {"Ti": 0.15, "Ge": 0.11}, "three_lowest_branches_share_of_lambda_percent": 9, "most_strongly_coupled_share_of_the_zone_that_gives_half_of_lambda_percent": 44, "superconducting_temperature_K": 0.0, "superconducting_temperature_at_other_mu_star_K": {"0.10": 0, "0.16": 0}, "superconducting_temperature_anisotropic_K": 0.0, "sommerfeld_coefficient_with_phonon_enhancement_mJ_per_K2_per_mol_of_formula_units": 12, "states_of_both_spins_at_fermi_level_per_eV_per_atom": 0.49, "plasma_energy_eV": 2.4, "root_mean_square_fermi_speed_1e6_m_per_s": 0.27, "coupling_weighted_logarithmic_mean_phonon_energy_meV": 22, "coupling_weighted_root_mean_square_phonon_energy_meV": 25, "lambda_times_mean_square_phonon_energy_meV2": 160, "phonon_energy_below_which_half_of_lambda_lies_meV": 22, "highest_phonon_energy_meV": 47}, "structure": {"cell": {"a": 7.55, "c": 5.194}, "sites": [["Ti", "4d", "1/3", "2/3", 0], ["Ti", "6g", 0.251, 0, 0.25], ["Ge", "6g", 0.6109, 0, 0.25]], "relaxed_in": "r²SCAN", "starting_structure": "a measured one from the Crystallography Open Database"}, "ground_state": {"method": "r²SCAN", "program": "dft", "energy_above_hull_meV_per_atom": 0, "magnetic_order": "none"}, "notes_on_the_results": {"notes": ["The density of states is averaged over much less than 0.1 eV, and a mean over that range differs from it.", "With an eighth of the points on the mesh for the Fermi surface, λ comes out 9% higher. That is usually mostly the coarser mesh's own error, and no error bar. The full mesh's density of states is within 3% of the converged one. The phonons' own mesh wasn't refined. At q = (0, 0, 0.5) and q = (0.5, 0, 0.5) in the reciprocal axes of the cell that is given, where a distortion would double the primitive cell, the phonons are merely interpolated, so an instability there could be missed."]}, "run_times": {"this_property": ["r²SCAN single point, 2 runs (16 atoms): 8 s (45 k-points) and 23 s (490 k-points) on 4 vCPUs (AMD EPYC).", "r²SCAN relaxation (16 atoms, 175 k-points, 3 steps): 6 s on 16 vCPUs (AMD EPYC).", "r²SCAN DFPT electron–phonon coupling with its ground state, Boltzmann resistivity and Eliashberg equations (16 atoms, 96 k-points, 12-point q-mesh, 2,592-point fine k- and q-mesh): 1.9 h on 60 vCPUs (AMD EPYC).", "Together these used 111 vCPU-hours."]}}